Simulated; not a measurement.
{"formula": "NbPd4Pt4", "space_group": "I4/mmm", "property": "optical response and colour of a metal", "method": {"name": "r²SCAN", "program": "dft", "known_error": "In our tests on 21 metals, its reflectance near 633 nm missed the measured one by 4 percentage points in the median, but by 19 to 28 in copper, TiN and AuAl₂, and in an earlier test by 38 in VN."}, "notes": ["The spectrum is that of independent particles, without local fields or spin–orbit coupling. The free electrons' damping isn't calculated, but taken as 0.1 eV. The transitions between bands are smeared by 0.1 eV, and their lifetimes, which would smooth peaks and dips, are left out.", "A reflectance is a flat surface's at normal incidence, and the colour is that of its mirror reflection in daylight. They and ε are means over polarisations. The film is free-standing and has that mean ε, and the sunlight is AM1.5G. The sphere is far smaller than the wavelength, and a value for a range is a mean over photon energy. The dip is the lowest clear local minimum from 390 to 750 nm, and its place is only rough.", "The lowest plasmon is taken as the first energy at which ε₁ rises through zero with an ε₂ under 2, or under 5 if that zero is sharp."], "structure": {"cell": {"a": 8.329, "c": 3.961}, "sites": [["Nb", "2a", 0, 0, 0], ["Pd", "8i", 0.3304, 0, 0], ["Pt", "8h", 0.3365, 0.3365, 0]], "relaxed_in": "r²SCAN", "starting_structure": "a calculated one from the Alexandria database"}, "values": {"unscreened_plasma_energy_of_free_electrons_eV": 5.08, "least_unscreened_plasma_energy_over_polarisations_eV": 4.49, "polarisation_of_plasmon_and_onset": "across c", "lowest_plasmon_eV": null, "interband_onset_eV": null, "reflectance_percent": {"450 nm": 68, "550 nm": 65, "633 nm": 63, "650 nm": 64}, "permittivity_at_633_nm": {"ε1": -3.5, "ε2": 34}, "dip_in_reflectance": {"wavelength_nm": 620, "reflectance_percent": 63}, "interband_ε2": {"0.5 eV": 80, "0.75 eV": 55, "1 eV": 44, "1.25 eV": 43, "1.5 eV": 43, "2 eV": 33, "3 eV": 19, "5 eV": 5.8}, "plasmonic_quality_−ε1/ε2_at_633_nm": 0.11, "colour_CIELAB": {"L*": 84, "a*": 0, "b*": -2, "C*": 2}, "sunlight_absorbed_by_an_opaque_piece_percent": 32, "daylight_through_a_10_nm_film_percent": 12, "width_of_hyperbolic_range_eV": 0.0, "absorption_of_a_small_sphere_in_water_um2_per_um3": {"400 to 700 nm": 8.9, "700 to 1350 nm": 3.4}, "mean_interband_ε2_from_800_to_2500_nm": 50}, "ground_state": {"method": "r²SCAN", "program": "dft", "energy_above_hull_meV_per_atom": 0, "magnetic_order": "none"}, "notes_on_the_results": {"notes": ["The free electrons' plasma energy is 5.08 eV (5.4 across c and 4.5 along c). The plasmon is given for light polarised across c, where the crystal conducts best. That polarisation's ε₁ first rises through zero at 8.43 eV, but with an ε₂ of 2.8 that is too damped to count as a plasmon. With such a loss a zero counts only if its width is under a fifth of its energy, and this one's width is more than that energy. That polarisation has no plasmon up to 24 eV.", "For light polarised across c, the ε₂ of the transitions between bands is already over 1 at 0.3 eV, the lowest energy that is looked at, so no onset is given.", "At 633 nm, depending on the polarisation, it reflects 64% across c and 62% along c, a contrast of 2 points.", "The absorption of a small sphere of it in water has no strong, clear peak between 0.5 and 5 eV, but rises to 90 μm² per μm³ by 5 eV. The sphere's plasmon needs ε₁ near −3.5 and a small ε₂.", "From 1.01 eV to 1.40 eV, ε₁ is negative for one polarisation and positive for another. But to count as hyperbolic it has to be larger in size than ε₂ in both, and no such range is 0.05 eV wide. Within that stretch it comes nearest at 1.20 eV, where ε is −4.9 + 41i across c and 5.9 + 51i along c."]}, "run_times": {"this_property": ["r²SCAN single point with independent-particle optics (9 atoms, 648 k-points, 169 bands, k·p interpolation between the k-points): 2.6 min on 4 vCPUs (AMD EPYC)."]}}